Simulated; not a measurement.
{"formula": "Na3As", "space_group": "P6_3/mmc", "property": "lattice thermal conductivity", "of": {"temperature_K": 300}, "method": {"name": "harmonic phonons by finite displacements in r²SCAN", "program": "Our DFT code for the forces and phonopy 4.13 for the interpolation, with our own scripts for the force constants and sums", "known_error": "In our tests of r²SCAN, 11 of 136 crystals with a measured structure had an imaginary mode, and in 7 crystals whose lowest mode was at 20i to 73i cm⁻¹, VASP's lay within 9 cm⁻¹ of it."}, "caution": "Some of these results are doubtful; see the notes after them.", "structure": {"cell": {"a": 5.04, "c": 8.976}, "sites": [["Na", "2b", 0, 0, 0.25], ["Na", "4f", "1/3", "2/3", 0.5808], ["As", "2c", "1/3", "2/3", 0.25]], "relaxed_in": "r²SCAN", "starting_structure": "a calculated one from the Materials Project"}, "values": {"conductivity_W_per_m_K": null}, "ground_state": {"method": "r²SCAN", "program": "our DFT code", "energy_above_hull_meV_per_atom": 0, "magnetic_order": "none"}, "notes_on_the_results": {"notes": ["No conductivity was calculated, since the Boltzmann equation needs every phonon to be real.", "There are imaginary modes at 1 of the 5 wavevectors that were calculated. The lowest calculated mode is 24i cm⁻¹ at K. It has 100% of its kinetic energy on Na. Na moves furthest. So the crystal would probably distort at 0 K, unless zero-point motion prevents it. Heat can make such a structure stable, which harmonic phonons can't show.", "The remaining notes are on the crystal's structure and ground state.", "At its size, the gap in r²SCAN is typically 20 to 40% too narrow, by our tests, and can be under half the real one."]}, "run_times": {"this_property": ["Our DFT code, r²SCAN single point, 2 runs (8 atoms): 11 s (375 k-points) and 18 s (384 k-points) on 4 vCPUs (AMD EPYC).", "Our DFT code, r²SCAN single point, 20 runs: from 14 s (8 atoms, 384 k-points) to 40 s (24 atoms, 5×5×5 k-mesh) on 16 vCPUs (AMD EPYC), summing to 8.5 min.", "Our DFT code, r²SCAN DFPT permittivity and Born charges with their ground state (8 atoms, 320 k-points, further k-points of its own for the field's response): 27 s on 16 vCPUs (AMD EPYC).", "phonopy, phonon spectrum and thermal properties from given force constants (8 atoms): 2 s on 4 vCPUs (AMD EPYC).", "phonopy, phonon density of states from given force constants (8 atoms): 2 s on 4 vCPUs (AMD EPYC).", "Together these used 2.4 vCPU-hours."]}}